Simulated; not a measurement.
{"formula": "Li2WO3(TeO3)", "space_group": "P2_1/c", "property": "the band gap in the modified Becke–Johnson potential, a semilocal stand-in for a hybrid", "method": {"name": "the mBJ potential, starting from the crystal as relaxed in r²SCAN", "program": "VASP 6.6.1", "run_in": "mBJ", "in_general": "Tran and Blaha's potential (2009) is made for gaps. It is self-consistent on the ground state's structure and magnetic order, without spin–orbit coupling. In our tests against measured gaps, it erred by 0.2 eV without bias for 29 common s–p semiconductors, where r²SCAN was 0.55 too low. mBJ averaged 0.7 too low for wide-gap insulators, 0.4 for empty d shells and 1.3 for copper(I). Open d shells can be far off. VASP gives the potential and its levels, and our own scripts find the band edges.", "caveats": ["The authors of mBJ fitted its two parameters to the measured band gaps of 23 solids, and this crystal may have been among them."]}, "values": {"band_gap_in_mBJ_in_eV": 4.55, "excess_of_the_least_direct_gap_over_the_band_gap_in_mBJ_in_eV": 0}, "structure": {"cell": {"a": 5.39, "b": 12.977, "c": 8.507, "beta": 124.83}, "sites": [["Li", "4e", 0.0423, 0.0674, 0.2391], ["Li", "4e", 0.262, 0.1449, 0.0192], ["W", "4e", 0.4756, 0.0926, 0.7567], ["Te", "4e", 0.1805, 0.7041, 0.932], ["O", "4e", 0.1582, 0.0564, 0.7629], ["O", "4e", 0.1928, 0.6924, 0.7092], ["O", "4e", 0.2214, 0.2486, 0.6917], ["O", "4e", 0.3058, 0.0211, 0.1622], ["O", "4e", 0.314, 0.0928, 0.5087], ["O", "4e", 0.3299, 0.6569, 0.4678]], "relaxed_in": "r²SCAN", "starting_structure": "a measured one from the Crystallography Open Database"}, "notes_on_the_results": {"notes": ["Band gap in mBJ, by VASP, on the structure that r²SCAN gave: 4.55 eV, direct, at Γ.", "The potential's strength c, which follows from the cell's mean of |∇ρ|/ρ, is 1.43. Becke and Johnson's own potential has c = 1.", "Band gap in r²SCAN itself, by our DFT code in the ground state: 4.02 eV, indirect, from Γ to a point near k = (0.02, 0.06, −0.41). Here k is in the reciprocal axes of the conventional cell."]}, "run_times": {"this_calculation": ["VASP, mBJ ground state and band-edge search, with its SCF unconverged (40 atoms, 20 k-points): 15 min on 16 vCPUs (AMD EPYC).", "VASP, mBJ ground state and band-edge search (40 atoms, 20 k-points): 16 min on 16 vCPUs (Intel Xeon).", "Together these used 8.3 vCPU-hours."]}}